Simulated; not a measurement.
{"formula": "Cs2FeCl5", "space_group": "P2_1/c", "property": "magnetic ground state among collinear orders", "method": {"name": "r²SCAN+U+rVV10 (U = 2.5 eV on Fe)", "program": "dft", "known_error": "On oxides and halides with a U in our tests, it told rightly whether a magnet has a net moment or is an antiferromagnet in 158 of 184, missed measured ordered moments by 0.3 μB on average, and gave an order to 10 of 11 that really have none. Its competing phases and elements may have used any of our builds. Put on one zero, their energies agreed within 0.13 meV per atom in nine of ten, but about one magnetic run in fifty ended in another state."}, "notes": ["The moments are spins alone, and a site's is that within a sphere whose radius is about 0.4 of its atom's shortest bond.", "A label such as Cl2 counts that element's sites, in the structure's order.", "In our tests on five chlorides and bromides, the gap in r²SCAN with a U was up to 1.5 eV too narrow."], "caution": "Some of these results are doubtful; see the notes after them.", "structure": {"cell": {"a": 13.038, "b": 8.752, "c": 9.654, "beta": 102.62}, "sites": [["Cs", "4e", 0.0127, -0.0119, 0.2576], ["Cs", "4e", 0.3455, 0.1696, 0.0849], ["Fe", "4e", 0.3134, 0.6665, 0.0746], ["Cl", "4e", 0.0935, 0.2494, 1.026], ["Cl", "4e", 0.1774, 0.8205, 0.0298], ["Cl", "4e", 0.3111, -0.0174, 0.3889], ["Cl", "4e", 0.3043, -0.0227, 0.7591], ["Cl", "4e", 0.4616, 0.7, 0.6216]], "relaxed_in": "r²SCAN+U+rVV10 (U = 2.5 eV on Fe)", "starting_structure": "a calculated one from the Alexandria database"}, "values": {"magnetic_order": "antiferromagnetic", "kind_of_order_is_decided_in_this_method": true, "net_moment_μB_per_formula_unit": 0.0, "site_moments_μB": {"Fe": [3.89, -3.89], "Cl2": [0.15, -0.15], "Cl3": [0.14, -0.14], "Cl4": [0.14, -0.14], "Cl5": [0.13, -0.13]}, "list_of_orders": [{"order": "spins opposed in all of the Fe–Fe pairs at 5.04 Å, none at 6.11 Å and all at 8.50 Å", "energy_meV_per_magnetic_atom": -1.7}, {"order": "the ground state's order (spins opposed in all of the Fe–Fe pairs at 5.04 Å, none at 6.11 Å and none at 8.50 Å)", "energy_meV_per_magnetic_atom": -1.7}, {"order": "spins opposed in none of the Fe–Fe pairs at 5.04 Å, all at 6.11 Å and none at 8.50 Å", "energy_meV_per_magnetic_atom": -1.7}, {"order": "spins opposed in none of the Fe–Fe pairs at 5.04 Å, all at 6.11 Å and all at 8.50 Å", "energy_meV_per_magnetic_atom": -1.7}, {"order": "parallel spins", "energy_meV_per_magnetic_atom": 0}]}, "ground_state": {"method": "r²SCAN+U+rVV10", "program": "dft", "energy_above_hull_meV_per_atom": 65}, "notes_on_the_results": {"notes": ["By their coarse meshes of k-points, the list's energies can be several meV off.", "The crystal's relaxation moved far from the starting structure.", "Spins are opposed in all of the Fe–Fe pairs at 5.04 Å and in none at 6.11 Å. The spins form (101) layers 1.5 to 1.9 Å apart, two up and two down.", "This is the lowest state found from 19 collinear starts. The list's distances and energies, per Fe, are from rougher runs with fewer k-points, on the structure relaxed from parallel spins. With the full k-points, and relaxed only where that promised a gain, this state lies 1.7 meV per Fe below parallel spins. Relaxing this order promised next to no gain, so its structure is the one to which the parallel start relaxed. The list leaves out further states, from −1.0 up."]}}